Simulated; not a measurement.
{"material": "Ru on InGaAs₂(001)", "family": "semiconductors under one contact", "design": {"semiconductor": "InGaAs2", "face": "(001)", "contact": "Ru"}, "name": "Ru on InGaAs₂(001)", "semiconductor": "InGaAs2", "semiconductor_face": "(001)", "contact": "Ru", "contact_structure": "hcp", "contact_space_group": "P6_3/mmc", "spin": "none, so any magnetic order is left out", "terminating_element": null, "segregated_element": null, "method": "Periodic cells of alternating semiconductor and contact, each with two interfaces and its own orientation of the contact, which takes the strain. The learned potential PET-MAD chose each cell's endings and arrangement. Our DFT code then relaxed all but the semiconductor's middle in r²SCAN (PAW, 480 eV). A barrier joins r²SCAN's Fermi level to the bulk's HSE06 band edges through the electrostatic potential in that middle, with spin–orbit coupling in the valence edge. It and the interface energy are means of the cell's two interfaces. The interface energy is against the bulk semiconductor and the strained contact, whose strain energy is the learned potential's, at the chemical potentials given, which are in the middle of any range that is left free, and against the pure element for any added atoms. That with no reservoir has each cell at the potentials that favour it least, of those that the two crystals allow with the difference between the two mixed elements held as given. A relaxation has settled once its forces are under 0.12 eV/Å and the next step promises under 0.03 eV, or once they are under 0.35 eV/Å and two steps have gained under 0.03 eV.", "check_against_measurements": {"summary": "The calculated electron barriers were compared with 84 published values, for cleanly laid metals and a few silicides on 16 semiconductors, and their difference between two semiconductors under one contact was 0.42 eV off (root mean square), or 0.38 eV without two partly finished cases. Diamond, SiC, GaN and ZnO were then set aside, as their barriers had been 0.6 to 1.2 eV off in separate checks of changing the contact, and on the other eleven it was 0.30 eV off, against 0.58 eV for predicting none, with barriers that were 0.16 eV too low on average, and nearly 0.4 eV on ZnS, ZnTe and CdTe. The difference between two contacts on one III–V crystal was worse than predicting none, and so was that between two nitrides or other such compounds on Si or Ge. On Ge, counting a later comparison, six of the seven contacts that were calculated under 0.35 eV measure 0.49 to 0.60. The ordered alloys, InAs, GaSb, AlSb, AlP, BP, BAs, BeTe, CdSe, the polar faces of CdS, compound contacts on any of these but Si and Ge, hole barriers, interface energies and the effect of changing the face are unchecked.", "properties": {"electron barrier": {"bar": "missed, with an error in a change of 0.42 eV, against a bar of 0.40 and 1.50 for predicting no change, once two partly finished cases are counted", "least_change_taken_as_resolved": "0.45 eV"}}, "failed": {"a barrier's change between two contacts on one III–V crystal": "an error in a change of 0.22 eV, against a bar of 0.40 and 0.17 for predicting no change", "a barrier's change between two nitrides or other such compounds on Si or Ge": "an error in a change of 0.36 eV, against a bar of 0.40 and 0.26 for predicting no change"}}, "notes": ["with one cell, the barrier is that of the arrangement found, and another search could give a different one", "arsenic's chemical potential is against its layers as r²SCAN relaxed them, which lie much further apart than in grey arsenic", "every interface is clean and at 0 K; the search lets the outer 3 to 4 Å of each crystal mix, which for a reactive metal can take up most or all of the contact, as that may be only 11 Å thick", "the search is short and can miss the lowest arrangement, and the barriers have no image lowering or band bending", "the k-mesh is shifted to leave out the zone's centre, so states at a band's very edge aren't sampled; a negative barrier means that the Fermi level lies in the band, and its size is rough", "VASP supplied the band edges' small steps from the k-mesh to the true extrema, and the spin–orbit shift", "the two mixed elements' chemical potentials differ as the energies of formation of InAs and GaAs do, or as nearly as the contact allows", "InGaAs₂ is an ordered crystal, which stands for the alloy with equal parts"], "caution": "Some of these results are doubtful; see the notes after them.", "electron_barrier_eV": -0.08, "hole_barrier_eV": 0.6, "hse06_band_gap_eV": 0.52, "interface_energy_J_per_m2": 1.26, "interface_energy_with_no_reservoir_J_per_m2": 1.55, "values_are": "means over the cells", "cells_without_a_result": 0, "barrier_standard_error_eV": 0.26, "barrier_standard_error_is": "from the difference between a cell's two interfaces", "chemical_potentials_against_the_elements_eV": {"In": -0.36, "Ga": -0.49, "As": -0.36, "Ru": 0.0}, "cells": [{"contact_face": "(10-10)", "contact_strains_percent": [2.4, -2.5], "area_angstrom2": 69.0, "formula": "As39Ga16In16Ru66", "electron_barrier_eV": -0.08, "hole_barrier_eV": 0.6, "interface_energy_J_per_m2": 1.26, "rough_electron_barriers_at_the_semiconductors_upper_and_lower_faces_from_the_field_in_its_middle_eV": [0.18, -0.33], "k_mesh": [4, 4, 1], "largest_force_eV_per_angstrom": 0.062, "relaxation_settled": true, "thickest_mixed_layer_angstrom": 0.0, "contact_atoms": 66, "contact_atoms_over_3.6_angstrom_from_the_semiconductors": 39, "structure_from_the_learned_potential": {"lattice_angstrom": [[8.308, 0.0, 0.0], [0.0, 8.308, 0.0], [-0.013, -2.185, 37.899]], "species": ["Ru", "Ru", "Ru", "Ru", "Ru", "Ru", "Ru", "Ru", "Ru", "Ru", "Ru", "Ru", "Ru", "Ru", "Ru", "Ru", "Ru", "Ru", "Ru", "Ru", "Ru", "Ru", "Ru", "Ru", "As", "As", "As", "As", "As", "As", "In", "In", "In", "In", "As", "As", "As", "As", "Ga", "Ga", "Ga", "Ga", "As", "As", "As", "As", "In", "In", "In", "In", "As", "As", "As", "As", "Ga", "Ga", "Ga", "Ga", "As", "As", "As", "As", "In", "In", "In", "In", "As", "As", "As", "As", "Ga", "Ga", "Ga", "Ga", "As", "As", "As", "As", "In", "In", "In", "In", "As", "As", "As", "As", "Ga", "Ga", "Ga", "Ga", "As", "As", "As", "As", "As", "Ru", "Ru", "Ru", "Ru", "Ru", "Ru", "Ru", "Ru", "Ru", "Ru", "Ru", "Ru", "Ru", "Ru", "Ru", "Ru", "Ru", "Ru", "Ru", "Ru", "Ru", "Ru", "Ru", "Ru", "Ru", "Ru", "Ru", "Ru", "Ru", "Ru", "Ru", "Ru", "Ru", "Ru", "Ru", "Ru", "Ru", "Ru", "Ru", "Ru", "Ru", "Ru"], "cartesian_positions_angstrom": [[2.094, 8.304, -16.432], [2.095, 4.157, -16.428], [4.859, 4.156, -16.399], [4.858, 8.305, -16.404], [7.636, 4.156, -16.397], [7.637, 8.305, -16.401], [3.471, 2.076, -15.631], [3.472, 6.23, -15.638], [0.719, 6.23, -15.637], [0.72, 2.076, -15.63], [6.247, 6.231, -15.618], [6.247, 2.076, -15.609], [3.479, 8.307, -14.118], [3.478, 4.152, -14.116], [0.719, 8.306, -14.117], [0.72, 4.152, -14.115], [6.25, 8.307, -14.071], [6.25, 4.153, -14.069], [7.638, 6.23, -13.276], [7.638, 2.075, -13.268], [4.869, 6.23, -13.268], [4.87, 2.075, -13.26], [2.1, 6.23, -13.251], [2.1, 2.075, -13.243], [7.738, 4.156, -11.93], [7.738, -0.004, -11.931], [4.748, 4.156, -11.923], [4.746, 8.304, -11.924], [2.089, 4.158, -11.87], [2.089, 8.307, -11.869], [6.242, 2.079, -10.511], [6.242, 6.234, -10.508], [2.086, 6.235, -10.061], [2.086, 2.081, -10.066], [8.207, 6.237, -8.67], [8.208, 2.083, -8.673], [4.271, 2.081, -8.672], [4.271, 6.235, -8.67], [-0.016, 0.006, -7.287], [8.292, 4.159, -7.287], [4.178, 0.004, -7.288], [4.178, 4.158, -7.287], [6.235, 8.308, -5.918], [6.235, 4.154, -5.918], [2.081, 0.0, -5.954], [2.081, 4.154, -5.954], [6.231, 6.231, -4.323], [6.231, 2.077, -4.323], [2.077, 6.231, -4.323], [2.077, 2.077, -4.323], [0.0, 6.231, -2.726], [8.308, 2.077, -2.726], [4.154, 6.231, -2.726], [4.154, 2.077, -2.726], [0.0, 0.0, -1.363], [8.308, 4.154, -1.363], [4.154, 0.0, -1.363], [4.154, 4.154, -1.363], [6.231, 8.308, 0.0], [6.231, 4.154, 0.0], [2.077, 0.0, 0.0], [2.077, 4.154, 0.0], [6.231, 6.231, 1.597], [6.231, 2.077, 1.597], [2.077, 6.231, 1.597], [2.077, 2.077, 1.597], [0.0, 6.231, 3.195], [8.308, 2.077, 3.195], [4.154, 6.231, 3.195], [4.154, 2.077, 3.195], [0.0, 0.0, 4.557], [8.308, 4.154, 4.557], [4.154, 0.0, 4.557], [4.154, 4.154, 4.557], [6.231, 8.331, 5.904], [6.232, 4.128, 5.978], [2.078, 0.01, 5.94], [2.077, 4.121, 5.892], [2.074, 6.181, 7.464], [6.228, 6.281, 7.503], [2.076, 2.102, 7.548], [6.229, 2.017, 7.603], [0.023, 6.277, 9.078], [4.126, 6.275, 9.077], [0.031, 2.058, 9.176], [4.121, 2.058, 9.177], [8.01, 4.268, 10.466], [4.456, 4.269, 10.467], [3.706, 8.222, 10.598], [0.454, 8.224, 10.599], [6.232, 6.488, 11.894], [2.079, 2.254, 12.224], [2.078, 5.877, 12.223], [7.585, 2.148, 12.309], [4.881, 2.15, 12.309], [6.233, 4.123, 12.391], [2.079, 8.207, 12.603], [0.655, 4.046, 12.846], [3.502, 4.047, 12.846], [4.867, 8.162, 12.895], [7.599, 8.161, 12.896], [6.234, 6.233, 14.356], [3.467, 6.263, 14.374], [0.69, 6.263, 14.374], [6.232, 1.85, 14.396], [0.706, 1.847, 14.433], [3.451, 1.847, 14.432], [4.836, 4.061, 15.132], [7.631, 4.06, 15.133], [2.08, 4.052, 15.141], [2.079, 8.202, 15.359], [4.852, 8.191, 15.406], [7.615, 8.191, 15.407], [4.858, 6.087, 16.789], [4.853, 2.002, 16.816], [2.08, 6.09, 16.752], [2.08, 2.002, 16.807], [7.611, 6.086, 16.789], [7.616, 2.002, 16.816], [3.454, 8.197, 17.593], [3.48, 4.05, 17.539], [0.706, 8.197, 17.594], [0.682, 4.05, 17.539], [6.234, 8.2, 17.613], [6.236, 4.045, 17.572], [3.466, 6.118, 19.129], [3.468, 1.974, 19.135], [0.694, 6.118, 19.13], [0.693, 1.974, 19.136], [6.235, 6.122, 19.141], [6.235, 1.97, 19.15], [2.081, 8.2, 19.932], [2.081, 4.047, 19.901], [7.622, 8.2, 19.947], [7.618, 4.047, 19.92], [4.849, 8.2, 19.946], [4.852, 4.046, 19.919]]}, "structure_relaxed_in_r2scan": {"lattice_angstrom": [[8.308, 0.0, 0.0], [0.0, 8.308, 0.0], [-0.014, -2.188, 37.869]], "species": ["Ru", "Ru", "Ru", "Ru", "Ru", "Ru", "Ru", "Ru", "Ru", "Ru", "Ru", "Ru", "Ru", "Ru", "Ru", "Ru", "Ru", "Ru", "Ru", "Ru", "Ru", "Ru", "Ru", "Ru", "As", "As", "As", "As", "As", "As", "In", "In", "In", "In", "As", "As", "As", "As", "Ga", "Ga", "Ga", "Ga", "As", "As", "As", "As", "In", "In", "In", "In", "As", "As", "As", "As", "Ga", "Ga", "Ga", "Ga", "As", "As", "As", "As", "In", "In", "In", "In", "As", "As", "As", "As", "Ga", "Ga", "Ga", "Ga", "As", "As", "As", "As", "In", "In", "In", "In", "As", "As", "As", "As", "Ga", "Ga", "Ga", "Ga", "As", "As", "As", "As", "As", "Ru", "Ru", "Ru", "Ru", "Ru", "Ru", "Ru", "Ru", "Ru", "Ru", "Ru", "Ru", "Ru", "Ru", "Ru", "Ru", "Ru", "Ru", "Ru", "Ru", "Ru", "Ru", "Ru", "Ru", "Ru", "Ru", "Ru", "Ru", "Ru", "Ru", "Ru", "Ru", "Ru", "Ru", "Ru", "Ru", "Ru", "Ru", "Ru", "Ru", "Ru", "Ru"], "cartesian_positions_angstrom": [[2.094, 8.308, -16.39], [2.094, 4.154, -16.392], [4.868, 4.158, -16.356], [4.868, 8.306, -16.355], [7.629, 4.158, -16.355], [7.628, 8.306, -16.354], [3.475, 2.078, -15.58], [3.472, 6.232, -15.589], [0.717, 6.232, -15.588], [0.714, 2.078, -15.58], [6.248, 6.232, -15.545], [6.248, 2.08, -15.539], [3.476, 8.307, -14.095], [3.478, 4.156, -14.092], [0.713, 8.307, -14.093], [0.711, 4.156, -14.091], [6.248, 8.31, -14.044], [6.248, 4.153, -14.036], [7.631, 6.232, -13.222], [7.634, 2.077, -13.214], [4.866, 6.232, -13.219], [4.863, 2.077, -13.211], [2.094, 6.232, -13.198], [2.095, 2.077, -13.208], [7.75, 4.157, -11.908], [7.753, -0.003, -11.908], [4.739, 4.157, -11.904], [4.735, 8.305, -11.904], [2.096, 4.149, -11.882], [2.096, 8.313, -11.877], [6.24, 2.076, -10.561], [6.239, 6.233, -10.556], [2.083, 6.229, -10.129], [2.084, 2.077, -10.118], [8.209, 6.231, -8.698], [8.205, 2.077, -8.697], [4.269, 2.077, -8.696], [4.264, 6.231, -8.698], [-0.01, -0.0, -7.309], [8.298, 4.155, -7.309], [4.17, -0.0, -7.31], [4.171, 4.154, -7.31], [6.234, 8.308, -5.925], [6.234, 4.154, -5.925], [2.08, 0.0, -5.948], [2.08, 4.154, -5.948], [6.231, 6.231, -4.323], [6.231, 2.077, -4.323], [2.077, 6.231, -4.323], [2.077, 2.077, -4.323], [0.0, 6.231, -2.726], [8.308, 2.077, -2.726], [4.154, 6.231, -2.726], [4.154, 2.077, -2.726], [0.0, 0.0, -1.363], [8.308, 4.154, -1.363], [4.154, 0.0, -1.363], [4.154, 4.154, -1.363], [6.231, 8.308, 0.0], [6.231, 4.154, 0.0], [2.077, 0.0, 0.0], [2.077, 4.154, 0.0], [6.231, 6.231, 1.597], [6.231, 2.077, 1.597], [2.077, 6.231, 1.597], [2.077, 2.077, 1.597], [0.0, 6.231, 3.195], [8.308, 2.077, 3.195], [4.154, 6.231, 3.195], [4.154, 2.077, 3.195], [0.0, 0.0, 4.557], [8.308, 4.154, 4.557], [4.154, 0.0, 4.557], [4.154, 4.154, 4.557], [6.231, 8.328, 5.896], [6.231, 4.13, 5.964], [2.077, 0.008, 5.935], [2.077, 4.125, 5.885], [2.078, 6.182, 7.475], [6.232, 6.276, 7.503], [2.078, 2.104, 7.546], [6.232, 2.022, 7.591], [0.02, 6.282, 9.088], [4.136, 6.282, 9.088], [0.024, 2.064, 9.173], [4.132, 2.064, 9.173], [8.026, 4.26, 10.501], [4.44, 4.259, 10.501], [3.7, 8.231, 10.619], [0.458, 8.231, 10.619], [6.233, 6.453, 11.89], [2.08, 2.245, 12.248], [2.08, 5.905, 12.302], [7.58, 2.145, 12.34], [4.888, 2.145, 12.34], [6.234, 4.115, 12.5], [2.079, 8.237, 12.614], [0.674, 4.043, 12.863], [3.485, 4.043, 12.863], [4.907, 8.143, 12.926], [7.56, 8.143, 12.926], [6.234, 6.281, 14.375], [3.477, 6.25, 14.407], [0.682, 6.25, 14.406], [6.234, 1.861, 14.433], [0.713, 1.85, 14.435], [3.446, 1.85, 14.435], [4.841, 4.068, 15.122], [7.626, 4.069, 15.122], [2.08, 4.052, 15.141], [2.08, 8.198, 15.371], [4.83, 8.19, 15.425], [7.638, 8.19, 15.425], [4.859, 6.08, 16.797], [4.854, 2.002, 16.797], [2.08, 6.088, 16.768], [2.08, 2.001, 16.798], [7.609, 6.08, 16.797], [7.614, 2.003, 16.797], [3.451, 8.2, 17.613], [3.472, 4.043, 17.568], [0.708, 8.2, 17.613], [0.688, 4.043, 17.568], [6.234, 8.195, 17.608], [6.234, 4.041, 17.579], [3.464, 6.116, 19.143], [3.465, 1.971, 19.157], [0.696, 6.116, 19.143], [0.695, 1.971, 19.157], [6.234, 6.115, 19.146], [6.234, 1.973, 19.153], [2.08, 8.196, 19.955], [2.08, 4.045, 19.924], [7.617, 8.198, 19.965], [7.62, 4.044, 19.937], [4.851, 8.198, 19.965], [4.849, 4.044, 19.937]]}}], "notes_on_the_results": {"notes": ["in cell 1 the two interfaces together are rich in the semiconductor's anions, as the search could choose among a face's endings and add atoms; a real contact with fewer to draw on could have another barrier", "at electron barriers under 0.17 eV the Fermi level is inside r²SCAN's own conduction band, whose electrons may hold the barrier up", "the search could add or remove atoms at the chemical potentials given, as if from a reservoir, and the interface energy includes what that gained; had the two crystals been their only source, with pure elements left over or the alloy's proportions shifted, the same cells would give 1.55 J/m², or less if those elements reacted in turn", "along (001) this ordered alloy is a stack of pure planes, and the search tried only three of each face's four endings, so which parent compound's layer meets the contact, and a surplus of up to a plane, may come from that limit or from only a slight preference", "the calculated gap is 0.2 to 0.4 eV narrower than the measured one"]}, "run_times": ["structure search with the learned potential PET-MAD, 4 runs (137 to 224 atoms): 571 to 1,134 s each on 16 vCPUs (AMD EPYC, Intel Xeon).", "r²SCAN relaxation in our DFT code (137 atoms): 477 s on 16 vCPUs (Intel Xeon).", "r²SCAN single point in our DFT code (137 atoms): 1,316 s on 16 vCPUs (AMD EPYC)."]}